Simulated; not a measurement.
{"formula": "PtAgAuZn", "space_group": "P4mm", "property": "Mössbauer parameters", "of": {"nucleus": "197Au"}, "method": {"name": "r²SCAN", "program": "dft", "known_error": "Those of linear gold(I) were 11 to 38% too small, and those of square-planar gold(III) up to 1.9 mm/s off, most of all where the measured one is near zero."}, "notes": ["Spin–orbit coupling is left out, which can move the gradients at and beside Pt and Au. In our tests it moved some heavy elements' by next to nothing, and Bi's in Bi₂Se₃ by over half."], "values": {"sites": {"Au": {"isomer_shift_mm_per_s": null, "quadrupole_splitting_mm_per_s": 0.81, "Vzz_1e21_V_per_m2": 7.65, "asymmetry": 0, "Vzz_axis": "along c"}}}, "structure": {"cell": {"a": 2.885, "c": 7.598}, "sites": [["Pt", "1a", 0, 0, 0], ["Ag", "1b", 0.5, 0.5, 0.2671], ["Au", "1a", 0, 0, 0.545], ["Zn", "1b", 0.5, 0.5, 0.789]], "relaxed_in": "r²SCAN", "starting_structure": "a calculated one from the Alexandria database"}, "ground_state": {"method": "r²SCAN", "program": "dft", "energy_above_hull_meV_per_atom": 81, "magnetic_order": "none"}, "notes_on_the_results": {"notes": ["The parameters are for atoms at rest. Velocities are for the γ ray of 77.3 keV. The splitting has the sign of eQVzz, for the ground level's tabulated quadrupole moment Q of +547 mb (Stone, IAEA, INDC(NDS)-0833, 2021).", "At Au the isomer shift comes out as +1.06 mm/s.", "By Löwdin's projections in the DFT code, Au's d orbitals hold 9.78 electrons, and dxy + dx²−y² − (dxz + dyz)/2 − dz² is −0.02, with z along the axis of Vzz. These counts move charge from anions to cations, so they compare only between sites with like neighbours, and to about 0.03 electron. A positive imbalance makes Vzz more positive, but uneven p orbitals, which aren't counted, often outweigh it.", "The isomer shift is against a source in Pt, from the density at the nucleus by a straight line that is fitted to the measured shifts of 12 sites. It misses those by nearly a fifth of their range, so the shift isn't given as a value."]}, "run_times": {"this_property": ["r²SCAN single point with electric field gradients (4 atoms, 15,680 k-points): 94 s on 4 vCPUs (Intel Xeon).", "r²SCAN single point with electric field gradients on a coarser k-mesh as a check (4 atoms, 6,174 k-points): 39 s on 4 vCPUs (Intel Xeon).", "r²SCAN single point (4 atoms, 3,072 k-points): 56 s on 4 vCPUs (Intel Xeon).", "Together these used 13 vCPU-minutes."]}}